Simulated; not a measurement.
{"material": "amorphous Zr₀.₇Hf₀.₃O₁.₂₂N₀.₅₂ on 4H-SiC", "family": "amorphous insulators on GaN and silicon carbide", "design": {"channel": "4H-SiC", "host": "Zr", "guest": "Hf", "share": 0.3, "nitrogen": 0.3}, "what": "one periodic stack of amorphous Zr₀.₇Hf₀.₃O₁.₂₂N₀.₅₂ and 4H-SiC(0001), with two interfaces", "formula": "Hf11Zr25C120H24N22O51Si120", "method": "Quenched from the melt with the learned potential PET-MAD, and partly relaxed in r²SCAN with the channel's inner planes held. The barriers use this stack's line-up, HSE06 edges for the channel, and dielectric-dependent PBE0 edges for the vibrating glass. The channel is two mirrored halves, whose backs are capped with hydrogen and face each other across a gap.", "check_against_measurements": {"summary": "Barriers for holes were compared with 18 photoemission values from three groups, mostly of simple oxides on GaN. A change of insulator within one group's values was 0.63 eV off, against 1.03 eV for predicting no change, but among the metal oxides alone it was hardly better than predicting no change. Barriers for electrons failed the same check (1.6 eV off, no better than no change), and oxynitrides, the interface's own dipole and the other properties are unchecked.", "properties": {"barrier for holes": {"bar": "missed, with an error in a change of 0.63 eV, where 0.5 was allowed and predicting no change gives 1.03", "least_change_taken_as_resolved": "0.65 eV"}}, "failed": {"barrier for electrons": "an error in a change of 1.63 eV, against a bar of 0.50 and 1.60 for predicting no change"}}, "known_limit": "Against 12 measured cases on GaN and SiC, ten of this method's conduction edges were within about 0.8 eV, as often high as low. MgO's was about 3 eV too low, and that of an oxide of Al and Ti 1.5 eV too high. So a change in the barrier for electrons between insulators was no better than predicting none.", "caveats": ["By our own rule, a cell is partly crystallised if its cations' strongest Bragg peak is over half a perfect crystal's. Glassy ones have 0.15 to 0.4 of it, and some lie between.", "The hybrid's gaps of these glasses can miss those of real films by about 2 eV either way. Silica's is 9.9 eV against a measured 8.9 (Afanas'ev and Stesmans, 2000), and MgO's barriers on GaN are 2.3 eV for holes and 0.1 for electrons, against a measured 1.2 and 2.8 (Supardan and colleagues, 2019)."], "quench_ps": 13.8, "partly_crystallised": false, "strongest_bragg_peak_of_the_cations": 0.278, "barriers_ev": {"electrons": -0.546, "holes": 1.237}, "r2scan_gap_at_one_k_point_ev": 2.118, "largest_force_left_ev_angstrom": 0.07, "structure_from_learned_potential": {"lattice_angstrom": [[9.228, 5.328, 0.0], [-9.228, 5.328, 0.0], [0.0, 0.0, 44.246]], "sites_fractional": [["Si", 0.9959, 0.5005, 0.6212], ["Si", 0.1601, 0.83, 0.6204], ["Si", 0.0014, 0.0013, 0.616], ["Si", 0.1671, 0.3394, 0.619], ["Si", 0.3328, 0.6678, 0.618], ["Si", 0.3328, 0.167, 0.6212], ["Si", 0.4995, 0.5008, 0.6212], ["Si", 0.6699, 0.8368, 0.6204], ["Si", 0.4989, 0.0011, 0.62], ["Si", 0.6646, 0.3285, 0.623], ["Si", 0.831, 0.6652, 0.6174], ["Si", 0.8359, 0.1671, 0.6199], ["C", 0.1641, 0.6663, 0.6059], ["C", 0.3298, 0.9981, 0.6067], ["C", 0.1695, 0.1718, 0.6053], ["C", 0.335, 0.5025, 0.6049], ["C", 0.5013, 0.8355, 0.606], ["C", 0.5002, 0.333, 0.6069], ["C", 0.6648, 0.6677, 0.6056], ["C", 0.8331, 0.0004, 0.6044], ["C", 0.6661, 0.1653, 0.6061], ["C", 0.8296, 0.4965, 0.606], ["C", 0.9988, 0.8317, 0.604], ["C", 0.9999, 0.3366, 0.6055], ["Si", 0.1656, 0.6663, 0.5627], ["Si", 0.3328, 0.9998, 0.5631], ["Si", 0.168, 0.1684, 0.5624], ["Si", 0.3338, 0.5002, 0.5624], ["Si", 0.5008, 0.8341, 0.5627], ["Si", 0.5003, 0.3333, 0.5636], ["Si", 0.6659, 0.6667, 0.5627], ["Si", 0.8325, 0.9998, 0.5622], ["Si", 0.6664, 0.1667, 0.5631], ["Si", 0.8322, 0.4983, 0.563], ["Si", 0.0, 0.8327, 0.5618], ["Si", 0.9998, 0.3341, 0.5628], ["C", 0.1667, 0.5, 0.5483], ["C", 0.3333, 0.8333, 0.5483], ["C", 0.1667, 1.0, 0.5483], ["C", 0.3333, 0.3333, 0.5483], ["C", 0.5, 0.6667, 0.5483], ["C", 0.5, 0.1667, 0.5483], ["C", 0.6667, 0.5, 0.5483], ["C", 0.8333, 0.8333, 0.5483], ["C", 0.6667, 1.0, 0.5483], ["C", 0.8333, 0.3333, 0.5483], ["C", 0.0, 0.6667, 0.5483], ["C", 0.0, 0.1667, 0.5483], ["Si", 0.1667, 0.5, 0.5055], ["Si", 0.3333, 0.8333, 0.5055], ["Si", 0.1667, 1.0, 0.5055], ["Si", 0.3333, 0.3333, 0.5055], ["Si", 0.5, 0.6667, 0.5055], ["Si", 0.5, 0.1667, 0.5055], ["Si", 0.6667, 0.5, 0.5055], ["Si", 0.8333, 0.8333, 0.5055], ["Si", 0.6667, 1.0, 0.5055], ["Si", 0.8333, 0.3333, 0.5055], ["Si", 0.0, 0.6667, 0.5055], ["Si", 0.0, 0.1667, 0.5055], ["C", 0.1667, 0.6667, 0.4913], ["C", 0.3333, 0.0, 0.4913], ["C", 0.1667, 0.1667, 0.4913], ["C", 0.3333, 0.5, 0.4913], ["C", 0.5, 0.8333, 0.4913], ["C", 0.5, 0.3333, 0.4913], ["C", 0.6667, 0.6667, 0.4913], ["C", 0.8333, 0.0, 0.4913], ["C", 0.6667, 0.1667, 0.4913], ["C", 0.8333, 0.5, 0.4913], ["C", 0.0, 0.8333, 0.4913], ["C", 0.0, 0.3333, 0.4913], ["Si", 0.1667, 0.6667, 0.4486], ["Si", 0.3333, 0.0, 0.4486], ["Si", 0.1667, 0.1667, 0.4486], ["Si", 0.3333, 0.5, 0.4486], ["Si", 0.5, 0.8333, 0.4486], ["Si", 0.5, 0.3333, 0.4486], ["Si", 0.6667, 0.6667, 0.4486], ["Si", 0.8333, 0.0, 0.4486], ["Si", 0.6667, 0.1667, 0.4486], ["Si", 0.8333, 0.5, 0.4486], ["Si", 0.0, 0.8333, 0.4486], ["Si", 0.0, 0.3333, 0.4486], ["C", 1.0, 0.5, 0.4345], ["C", 0.1667, 0.8333, 0.4345], ["C", 0.0, 0.0, 0.4345], ["C", 0.1667, 0.3333, 0.4345], ["C", 0.3333, 0.6667, 0.4345], ["C", 0.3333, 0.1667, 0.4345], ["C", 0.5, 0.5, 0.4345], ["C", 0.6667, 0.8333, 0.4345], ["C", 0.5, 1.0, 0.4345], ["C", 0.6667, 0.3333, 0.4345], ["C", 0.8333, 0.6667, 0.4345], ["C", 0.8333, 0.1667, 0.4345], ["Si", 1.0, 0.5, 0.3917], ["Si", 0.1667, 0.8333, 0.3917], ["Si", 0.0, 0.0, 0.3917], ["Si", 0.1667, 0.3333, 0.3917], ["Si", 0.3333, 0.6667, 0.3917], ["Si", 0.3333, 0.1667, 0.3917], ["Si", 0.5, 0.5, 0.3917], ["Si", 0.6667, 0.8333, 0.3917], ["Si", 0.5, 1.0, 0.3917], ["Si", 0.6667, 0.3333, 0.3917], ["Si", 0.8333, 0.6667, 0.3917], ["Si", 0.8333, 0.1667, 0.3917], ["C", 0.1667, 0.6667, 0.3775], ["C", 0.3333, 0.0, 0.3775], ["C", 0.1667, 0.1667, 0.3775], ["C", 0.3333, 0.5, 0.3775], ["C", 0.5, 0.8333, 0.3775], ["C", 0.5, 0.3333, 0.3775], ["C", 0.6667, 0.6667, 0.3775], ["C", 0.8333, 0.0, 0.3775], ["C", 0.6667, 0.1667, 0.3775], ["C", 0.8333, 0.5, 0.3775], ["C", 0.0, 0.8333, 0.3775], ["C", 0.0, 0.3333, 0.3775], ["H", 0.1667, 0.6667, 0.3533], ["H", 0.3333, 0.0, 0.3533], ["H", 0.1667, 0.1667, 0.3533], ["H", 0.3333, 0.5, 0.3533], ["H", 0.5, 0.8333, 0.3533], ["H", 0.5, 0.3333, 0.3533], ["H", 0.6667, 0.6667, 0.3533], ["H", 0.8333, 0.0, 0.3533], ["H", 0.6667, 0.1667, 0.3533], ["H", 0.8333, 0.5, 0.3533], ["H", 0.0, 0.8333, 0.3533], ["H", 0.0, 0.3333, 0.3533], ["Si", 0.0026, 0.5048, 0.9991], ["Si", 0.168, 0.837, 0.9999], ["Si", 0.0003, 0.0019, 0.9993], ["Si", 0.1688, 0.3347, 0.9983], ["Si", 0.3356, 0.6705, 0.0009], ["Si", 0.3345, 0.1687, 0.0001], ["Si", 0.502, 0.5001, 0.0014], ["Si", 0.6639, 0.8372, 0.0002], ["Si", 0.501, 0.0034, 0.9995], ["Si", 0.6685, 0.336, 0.9993], ["Si", 0.8321, 0.6727, 0.9981], ["Si", 0.836, 0.1716, 0.9969], ["C", 0.1678, 0.669, 0.0139], ["C", 0.3344, 0.0022, 0.0139], ["C", 0.1669, 0.1685, 0.0139], ["C", 0.3344, 0.5016, 0.0137], ["C", 0.4994, 0.8367, 0.0147], ["C", 0.5021, 0.3345, 0.0146], ["C", 0.6666, 0.6702, 0.014], ["C", 0.8331, 0.0033, 0.013], ["C", 0.6689, 0.1691, 0.0131], ["C", 0.8354, 0.5052, 0.0129], ["C", 1.0, 0.8355, 0.0137], ["C", 0.0024, 0.3374, 0.0128], ["Si", 0.1665, 0.6667, 0.0568], ["Si", 0.3335, 0.0004, 0.0567], ["Si", 0.1664, 0.1669, 0.0566], ["Si", 0.3331, 0.4999, 0.0568], ["Si", 0.5, 0.834, 0.0571], ["Si", 0.5005, 0.3333, 0.057], ["Si", 0.6671, 0.6674, 0.0568], ["Si", 0.8334, 0.001, 0.0562], ["Si", 0.6674, 0.167, 0.0562], ["Si", 0.834, 0.501, 0.0562], ["Si", 0.9998, 0.8337, 0.0565], ["Si", 0.0002, 0.3338, 0.0561], ["C", 0.1667, 0.5, 0.071], ["C", 0.3333, 0.8333, 0.071], ["C", 0.1667, 1.0, 0.071], ["C", 0.3333, 0.3333, 0.071], ["C", 0.5, 0.6667, 0.071], ["C", 0.5, 0.1667, 0.071], ["C", 0.6667, 0.5, 0.071], ["C", 0.8333, 0.8333, 0.071], ["C", 0.6667, 1.0, 0.071], ["C", 0.8333, 0.3333, 0.071], ["C", 0.0, 0.6667, 0.071], ["C", 0.0, 0.1667, 0.071], ["Si", 0.1667, 0.5, 0.1138], ["Si", 0.3333, 0.8333, 0.1138], ["Si", 0.1667, 1.0, 0.1138], ["Si", 0.3333, 0.3333, 0.1138], ["Si", 0.5, 0.6667, 0.1138], ["Si", 0.5, 0.1667, 0.1138], ["Si", 0.6667, 0.5, 0.1138], ["Si", 0.8333, 0.8333, 0.1138], ["Si", 0.6667, 1.0, 0.1138], ["Si", 0.8333, 0.3333, 0.1138], ["Si", 0.0, 0.6667, 0.1138], ["Si", 0.0, 0.1667, 0.1138], ["C", 0.1667, 0.6667, 0.1281], ["C", 0.3333, 0.0, 0.1281], ["C", 0.1667, 0.1667, 0.1281], ["C", 0.3333, 0.5, 0.1281], ["C", 0.5, 0.8333, 0.1281], ["C", 0.5, 0.3333, 0.1281], ["C", 0.6667, 0.6667, 0.1281], ["C", 0.8333, 0.0, 0.1281], ["C", 0.6667, 0.1667, 0.1281], ["C", 0.8333, 0.5, 0.1281], ["C", 0.0, 0.8333, 0.1281], ["C", 0.0, 0.3333, 0.1281], ["Si", 0.1667, 0.6667, 0.1707], ["Si", 0.3333, 0.0, 0.1707], ["Si", 0.1667, 0.1667, 0.1707], ["Si", 0.3333, 0.5, 0.1707], ["Si", 0.5, 0.8333, 0.1707], ["Si", 0.5, 0.3333, 0.1707], ["Si", 0.6667, 0.6667, 0.1707], ["Si", 0.8333, 0.0, 0.1707], ["Si", 0.6667, 0.1667, 0.1707], ["Si", 0.8333, 0.5, 0.1707], ["Si", 0.0, 0.8333, 0.1707], ["Si", 0.0, 0.3333, 0.1707], ["C", 1.0, 0.5, 0.1848], ["C", 0.1667, 0.8333, 0.1848], ["C", 0.0, 0.0, 0.1848], ["C", 0.1667, 0.3333, 0.1848], ["C", 0.3333, 0.6667, 0.1848], ["C", 0.3333, 0.1667, 0.1848], ["C", 0.5, 0.5, 0.1848], ["C", 0.6667, 0.8333, 0.1848], ["C", 0.5, 1.0, 0.1848], ["C", 0.6667, 0.3333, 0.1848], ["C", 0.8333, 0.6667, 0.1848], ["C", 0.8333, 0.1667, 0.1848], ["Si", 1.0, 0.5, 0.2276], ["Si", 0.1667, 0.8333, 0.2276], ["Si", 0.0, 0.0, 0.2276], ["Si", 0.1667, 0.3333, 0.2276], ["Si", 0.3333, 0.6667, 0.2276], ["Si", 0.3333, 0.1667, 0.2276], ["Si", 0.5, 0.5, 0.2276], ["Si", 0.6667, 0.8333, 0.2276], ["Si", 0.5, 1.0, 0.2276], ["Si", 0.6667, 0.3333, 0.2276], ["Si", 0.8333, 0.6667, 0.2276], ["Si", 0.8333, 0.1667, 0.2276], ["C", 0.1667, 0.6667, 0.2419], ["C", 0.3333, 0.0, 0.2419], ["C", 0.1667, 0.1667, 0.2419], ["C", 0.3333, 0.5, 0.2419], ["C", 0.5, 0.8333, 0.2419], ["C", 0.5, 0.3333, 0.2419], ["C", 0.6667, 0.6667, 0.2419], ["C", 0.8333, 0.0, 0.2419], ["C", 0.6667, 0.1667, 0.2419], ["C", 0.8333, 0.5, 0.2419], ["C", 0.0, 0.8333, 0.2419], ["C", 0.0, 0.3333, 0.2419], ["H", 0.1667, 0.6667, 0.2661], ["H", 0.3333, 0.0, 0.2661], ["H", 0.1667, 0.1667, 0.2661], ["H", 0.3333, 0.5, 0.2661], ["H", 0.5, 0.8333, 0.2661], ["H", 0.5, 0.3333, 0.2661], ["H", 0.6667, 0.6667, 0.2661], ["H", 0.8333, 0.0, 0.2661], ["H", 0.6667, 0.1667, 0.2661], ["H", 0.8333, 0.5, 0.2661], ["H", 0.0, 0.8333, 0.2661], ["H", 0.0, 0.3333, 0.2661], ["O", 0.6606, 0.24, 0.7243], ["Zr", 0.3879, 0.6045, 0.746], ["O", 0.3886, 0.5263, 0.9156], ["O", 0.6761, 0.3385, 0.9624], ["O", 0.3693, 0.2513, 0.8162], ["N", 0.6759, 0.8427, 0.6607], ["Zr", 0.6702, 0.6616, 0.6843], ["O", 0.4656, 0.4684, 0.8532], ["O", 0.4337, 0.9515, 0.8915], ["N", 0.7532, 0.7106, 0.8369], ["Hf", 0.0894, 0.1184, 0.866], ["O", 0.8297, 0.6656, 0.6547], ["N", 0.4984, 0.5057, 0.6602], ["Zr", 0.6193, 0.4407, 0.7454], ["O", 0.1693, 0.3447, 0.7799], ["O", 0.6147, 0.8911, 0.843], ["N", 0.5065, 0.5251, 0.7711], ["O", 0.0898, 0.7759, 0.7238], ["O", 0.8766, 0.5232, 0.9076], ["Zr", 0.2176, 0.8345, 0.8747], ["Zr", 0.1455, 0.9871, 0.6872], ["O", 0.5526, 0.7111, 0.7146], ["Zr", 0.3368, 0.4211, 0.8132], ["Zr", 0.3216, 0.0365, 0.812], ["Hf", 0.1699, 0.518, 0.6873], ["N", 0.9936, 0.5079, 0.6607], ["O", 0.9924, 0.0683, 0.7661], ["Zr", 0.2057, 0.5092, 0.9318], ["O", 0.6997, 0.6408, 0.8954], ["O", 0.1623, 0.8293, 0.9631], ["O", 0.2965, 0.7066, 0.7124], ["O", 0.73, 0.4308, 0.8491], ["N", 0.3279, 0.1584, 0.6607], ["Zr", 0.9943, 0.1468, 0.9337], ["N", 0.833, 0.1165, 0.7198], ["N", 0.5488, 0.1438, 0.8361], ["O", 0.6709, 0.3668, 0.7802], ["O", 0.3374, 0.6756, 0.9631], ["Hf", 0.9987, 0.6986, 0.936], ["O", 0.8192, 0.7067, 0.767], ["O", 0.0295, 0.3769, 0.9045], ["N", 0.9114, 0.8489, 0.7043], ["O", 0.3416, 0.1794, 0.9636], ["Zr", 0.4721, 0.848, 0.8062], ["Hf", 0.2936, 0.8612, 0.7439], ["O", 0.7588, 0.5509, 0.7113], ["Zr", 0.4893, 0.8262, 0.6839], ["O", 0.7059, 0.2022, 0.9007], ["Hf", 0.363, 0.3215, 0.9328], ["Zr", 0.5131, 0.3082, 0.8593], ["O", 0.8442, 0.2227, 0.8459], ["O", 0.999, 0.0072, 0.9622], ["O", 0.2259, 0.0299, 0.8562], ["Zr", 0.8303, 0.2965, 0.6888], ["Zr", 0.7499, 0.3068, 0.8133], ["O", 0.508, 0.4954, 0.9636], ["Zr", 0.9562, 0.653, 0.6894], ["Hf", 0.8135, 0.3335, 0.9335], ["N", 0.1419, 0.3266, 0.8425], ["Zr", 0.1253, 0.6836, 0.8053], ["N", 0.1105, 0.1515, 0.7035], ["Hf", 0.4983, 0.1632, 0.6898], ["Hf", 0.3227, 0.3316, 0.6852], ["O", 0.332, 0.6751, 0.6557], ["Zr", 0.6333, 0.0623, 0.868], ["Zr", 0.4482, 0.8495, 0.9304], ["O", 0.0105, 0.0009, 0.6524], ["O", 0.0076, 0.5162, 0.9603], ["O", 0.794, 0.1732, 0.7857], ["N", 0.0069, 0.4172, 0.7174], ["O", 0.9782, 0.0357, 0.8275], ["O", 0.4889, 0.9929, 0.6585], ["O", 0.4678, 0.3213, 0.7143], ["N", 0.1544, 0.8765, 0.7814], ["N", 0.8505, 0.1869, 0.958], ["Zr", 0.0638, 0.2624, 0.7353], ["O", 0.2275, 0.7098, 0.9123], ["O", 0.4892, 0.301, 0.9022], ["Zr", 0.5887, 0.6945, 0.8633], ["O", 0.9195, 0.0545, 0.8921], ["O", 0.504, 0.9568, 0.7191], ["N", 0.8253, 0.6838, 0.9587], ["O", 0.1344, 0.8202, 0.6582], ["Zr", 0.9846, 0.1933, 0.8052], ["Zr", 0.8601, 0.6367, 0.8684], ["N", 0.852, 0.1659, 0.6579], ["N", 0.3031, 0.8446, 0.8304], ["O", 0.977, 0.4469, 0.8104], ["O", 0.1825, 0.3664, 0.6564], ["O", 0.3091, 0.0292, 0.717], ["N", 0.0564, 0.6349, 0.8535], ["O", 0.6419, 0.8288, 0.9629], ["O", 0.1906, 0.2087, 0.9062], ["O", 0.5851, 0.8094, 0.9051], ["O", 0.458, 0.0057, 0.7771], ["Hf", 0.8798, 0.0208, 0.6847], ["O", 0.628, 0.8644, 0.7741], ["Zr", 0.6728, 0.7125, 0.7943], ["Zr", 0.9873, 0.8836, 0.7511], ["Zr", 0.6408, 0.6724, 0.9369], ["N", 0.2714, 0.4391, 0.7178], ["N", 0.2918, 0.697, 0.7759], ["O", 0.4969, 0.9933, 0.9624], ["O", 0.4636, 0.6507, 0.8193], ["Hf", 0.0177, 0.4133, 0.8591], ["Hf", 0.6728, 0.077, 0.7482], ["N", 0.6602, 0.3029, 0.6616], ["O", 0.0273, 0.8091, 0.8959], ["N", 0.1778, 0.3387, 0.959]]}, "structure_after_r2scan": {"lattice_angstrom": [[9.228, 5.328, 0.0], [-9.228, 5.328, 0.0], [0.0, 0.0, 44.246]], "sites_fractional": [["Si", 0.9974, 0.4996, 0.6206], ["Si", 0.1604, 0.8293, 0.6205], ["Si", 0.0011, 0.9999, 0.6174], ["Si", 0.1671, 0.3384, 0.6192], ["Si", 0.3339, 0.6676, 0.6183], ["Si", 0.3315, 0.1656, 0.6211], ["Si", 0.4984, 0.498, 0.621], ["Si", 0.6706, 0.8351, 0.621], ["Si", 0.4997, 0.9997, 0.6199], ["Si", 0.6659, 0.3286, 0.6215], ["Si", 0.832, 0.6642, 0.6172], ["Si", 0.836, 0.1645, 0.6202], ["C", 0.1656, 0.6664, 0.606], ["C", 0.3304, 0.9973, 0.6069], ["C", 0.168, 0.17, 0.6056], ["C", 0.3346, 0.5017, 0.605], ["C", 0.5022, 0.8345, 0.6061], ["C", 0.4994, 0.3314, 0.6065], ["C", 0.6651, 0.6662, 0.6058], ["C", 0.8337, 0.9986, 0.6049], ["C", 0.6668, 0.1636, 0.6058], ["C", 0.8313, 0.4969, 0.6054], ["C", 0.9993, 0.8318, 0.6043], ["C", 0.9996, 0.3345, 0.6056], ["Si", 0.1659, 0.6664, 0.5628], ["Si", 0.3327, 0.9995, 0.5631], ["Si", 0.1675, 0.168, 0.5627], ["Si", 0.3337, 0.5001, 0.5625], ["Si", 0.5011, 0.8339, 0.5628], ["Si", 0.4999, 0.3329, 0.5634], ["Si", 0.6659, 0.6665, 0.5627], ["Si", 0.8327, 0.9994, 0.5624], ["Si", 0.6666, 0.166, 0.563], ["Si", 0.8326, 0.4985, 0.5627], ["Si", 0.0001, 0.8328, 0.562], ["Si", 0.9998, 0.3336, 0.5628], ["C", 0.1667, 0.5, 0.5483], ["C", 0.3333, 0.8333, 0.5483], ["C", 0.1667, 1.0, 0.5483], ["C", 0.3333, 0.3333, 0.5483], ["C", 0.5, 0.6667, 0.5483], ["C", 0.5, 0.1667, 0.5483], ["C", 0.6667, 0.5, 0.5483], ["C", 0.8333, 0.8333, 0.5483], ["C", 0.6667, 1.0, 0.5483], ["C", 0.8333, 0.3333, 0.5483], ["C", 0.0, 0.6667, 0.5483], ["C", 0.0, 0.1667, 0.5483], ["Si", 0.1667, 0.5, 0.5055], ["Si", 0.3333, 0.8333, 0.5055], ["Si", 0.1667, 1.0, 0.5055], ["Si", 0.3333, 0.3333, 0.5055], ["Si", 0.5, 0.6667, 0.5055], ["Si", 0.5, 0.1667, 0.5055], ["Si", 0.6667, 0.5, 0.5055], ["Si", 0.8333, 0.8333, 0.5055], ["Si", 0.6667, 1.0, 0.5055], ["Si", 0.8333, 0.3333, 0.5055], ["Si", 0.0, 0.6667, 0.5055], ["Si", 0.0, 0.1667, 0.5055], ["C", 0.1667, 0.6667, 0.4913], ["C", 0.3333, 0.0, 0.4913], ["C", 0.1667, 0.1667, 0.4913], ["C", 0.3333, 0.5, 0.4913], ["C", 0.5, 0.8333, 0.4913], ["C", 0.5, 0.3333, 0.4913], ["C", 0.6667, 0.6667, 0.4913], ["C", 0.8333, 0.0, 0.4913], ["C", 0.6667, 0.1667, 0.4913], ["C", 0.8333, 0.5, 0.4913], ["C", 0.0, 0.8333, 0.4913], ["C", 0.0, 0.3333, 0.4913], ["Si", 0.1667, 0.6667, 0.4486], ["Si", 0.3333, 0.0, 0.4486], ["Si", 0.1667, 0.1667, 0.4486], ["Si", 0.3333, 0.5, 0.4486], ["Si", 0.5, 0.8333, 0.4486], ["Si", 0.5, 0.3333, 0.4486], ["Si", 0.6667, 0.6667, 0.4486], ["Si", 0.8333, 0.0, 0.4486], ["Si", 0.6667, 0.1667, 0.4486], ["Si", 0.8333, 0.5, 0.4486], ["Si", 0.0, 0.8333, 0.4486], ["Si", 0.0, 0.3333, 0.4486], ["C", 1.0, 0.5, 0.4345], ["C", 0.1667, 0.8333, 0.4345], ["C", 0.0, 0.0, 0.4345], ["C", 0.1667, 0.3333, 0.4345], ["C", 0.3333, 0.6667, 0.4345], ["C", 0.3333, 0.1667, 0.4345], ["C", 0.5, 0.5, 0.4345], ["C", 0.6667, 0.8333, 0.4345], ["C", 0.5, 1.0, 0.4345], ["C", 0.6667, 0.3333, 0.4345], ["C", 0.8333, 0.6667, 0.4345], ["C", 0.8333, 0.1667, 0.4345], ["Si", 1.0, 0.5, 0.3917], ["Si", 0.1667, 0.8333, 0.3917], ["Si", 0.0, 0.0, 0.3917], ["Si", 0.1667, 0.3333, 0.3917], ["Si", 0.3333, 0.6667, 0.3917], ["Si", 0.3333, 0.1667, 0.3917], ["Si", 0.5, 0.5, 0.3917], ["Si", 0.6667, 0.8333, 0.3917], ["Si", 0.5, 1.0, 0.3917], ["Si", 0.6667, 0.3333, 0.3917], ["Si", 0.8333, 0.6667, 0.3917], ["Si", 0.8333, 0.1667, 0.3917], ["C", 0.1667, 0.6667, 0.3775], ["C", 0.3333, 0.0, 0.3775], ["C", 0.1667, 0.1667, 0.3775], ["C", 0.3333, 0.5, 0.3775], ["C", 0.5, 0.8333, 0.3775], ["C", 0.5, 0.3333, 0.3775], ["C", 0.6667, 0.6667, 0.3775], ["C", 0.8333, 0.0, 0.3775], ["C", 0.6667, 0.1667, 0.3775], ["C", 0.8333, 0.5, 0.3775], ["C", 0.0, 0.8333, 0.3775], ["C", 0.0, 0.3333, 0.3775], ["H", 0.1667, 0.6667, 0.3533], ["H", 0.3333, 0.0, 0.3533], ["H", 0.1667, 0.1667, 0.3533], ["H", 0.3333, 0.5, 0.3533], ["H", 0.5, 0.8333, 0.3533], ["H", 0.5, 0.3333, 0.3533], ["H", 0.6667, 0.6667, 0.3533], ["H", 0.8333, 0.0, 0.3533], ["H", 0.6667, 0.1667, 0.3533], ["H", 0.8333, 0.5, 0.3533], ["H", 0.0, 0.8333, 0.3533], ["H", 0.0, 0.3333, 0.3533], ["Si", 0.001, 0.5008, 0.9993], ["Si", 0.1667, 0.8344, 0.0001], ["Si", 0.9992, 0.9996, 1.0], ["Si", 0.1672, 0.3313, 0.9983], ["Si", 0.3336, 0.6662, 0.0007], ["Si", 0.3328, 0.1666, 0.0002], ["Si", 0.5006, 0.4979, 0.0006], ["Si", 0.6628, 0.8353, 0.0003], ["Si", 0.4991, 0.0, 0.9996], ["Si", 0.6666, 0.3324, 0.9997], ["Si", 0.8344, 0.6703, 0.9988], ["Si", 0.835, 0.1686, 0.9978], ["C", 0.1668, 0.6665, 0.0138], ["C", 0.3334, 0.0004, 0.0138], ["C", 0.1658, 0.1662, 0.0141], ["C", 0.3338, 0.4989, 0.0135], ["C", 0.4977, 0.8335, 0.0146], ["C", 0.5009, 0.3331, 0.0143], ["C", 0.6661, 0.6678, 0.0134], ["C", 0.8319, 0.0004, 0.0134], ["C", 0.667, 0.166, 0.0134], ["C", 0.8342, 0.5017, 0.0131], ["C", 0.0001, 0.8342, 0.0141], ["C", 0.0016, 0.3348, 0.0131], ["Si", 0.1664, 0.6663, 0.0567], ["Si", 0.3332, 0.0, 0.0567], ["Si", 0.1662, 0.1666, 0.0566], ["Si", 0.333, 0.4993, 0.0566], ["Si", 0.4995, 0.8335, 0.0571], ["Si", 0.5002, 0.3332, 0.0569], ["Si", 0.6668, 0.6669, 0.0566], ["Si", 0.8329, 0.0003, 0.0564], ["Si", 0.6669, 0.1663, 0.0563], ["Si", 0.8337, 0.5004, 0.0563], ["Si", 0.9999, 0.8334, 0.0567], ["Si", 0.0003, 0.3335, 0.0562], ["C", 0.1667, 0.5, 0.071], ["C", 0.3333, 0.8333, 0.071], ["C", 0.1667, 1.0, 0.071], ["C", 0.3333, 0.3333, 0.071], ["C", 0.5, 0.6667, 0.071], ["C", 0.5, 0.1667, 0.071], ["C", 0.6667, 0.5, 0.071], ["C", 0.8333, 0.8333, 0.071], ["C", 0.6667, 1.0, 0.071], ["C", 0.8333, 0.3333, 0.071], ["C", 0.0, 0.6667, 0.071], ["C", 0.0, 0.1667, 0.071], ["Si", 0.1667, 0.5, 0.1138], ["Si", 0.3333, 0.8333, 0.1138], ["Si", 0.1667, 1.0, 0.1138], ["Si", 0.3333, 0.3333, 0.1138], ["Si", 0.5, 0.6667, 0.1138], ["Si", 0.5, 0.1667, 0.1138], ["Si", 0.6667, 0.5, 0.1138], ["Si", 0.8333, 0.8333, 0.1138], ["Si", 0.6667, 1.0, 0.1138], ["Si", 0.8333, 0.3333, 0.1138], ["Si", 0.0, 0.6667, 0.1138], ["Si", 0.0, 0.1667, 0.1138], ["C", 0.1667, 0.6667, 0.1281], ["C", 0.3333, 0.0, 0.1281], ["C", 0.1667, 0.1667, 0.1281], ["C", 0.3333, 0.5, 0.1281], ["C", 0.5, 0.8333, 0.1281], ["C", 0.5, 0.3333, 0.1281], ["C", 0.6667, 0.6667, 0.1281], ["C", 0.8333, 0.0, 0.1281], ["C", 0.6667, 0.1667, 0.1281], ["C", 0.8333, 0.5, 0.1281], ["C", 0.0, 0.8333, 0.1281], ["C", 0.0, 0.3333, 0.1281], ["Si", 0.1667, 0.6667, 0.1707], ["Si", 0.3333, 0.0, 0.1707], ["Si", 0.1667, 0.1667, 0.1707], ["Si", 0.3333, 0.5, 0.1707], ["Si", 0.5, 0.8333, 0.1707], ["Si", 0.5, 0.3333, 0.1707], ["Si", 0.6667, 0.6667, 0.1707], ["Si", 0.8333, 0.0, 0.1707], ["Si", 0.6667, 0.1667, 0.1707], ["Si", 0.8333, 0.5, 0.1707], ["Si", 0.0, 0.8333, 0.1707], ["Si", 0.0, 0.3333, 0.1707], ["C", 1.0, 0.5, 0.1848], ["C", 0.1667, 0.8333, 0.1848], ["C", 0.0, 0.0, 0.1848], ["C", 0.1667, 0.3333, 0.1848], ["C", 0.3333, 0.6667, 0.1848], ["C", 0.3333, 0.1667, 0.1848], ["C", 0.5, 0.5, 0.1848], ["C", 0.6667, 0.8333, 0.1848], ["C", 0.5, 1.0, 0.1848], ["C", 0.6667, 0.3333, 0.1848], ["C", 0.8333, 0.6667, 0.1848], ["C", 0.8333, 0.1667, 0.1848], ["Si", 1.0, 0.5, 0.2276], ["Si", 0.1667, 0.8333, 0.2276], ["Si", 0.0, 0.0, 0.2276], ["Si", 0.1667, 0.3333, 0.2276], ["Si", 0.3333, 0.6667, 0.2276], ["Si", 0.3333, 0.1667, 0.2276], ["Si", 0.5, 0.5, 0.2276], ["Si", 0.6667, 0.8333, 0.2276], ["Si", 0.5, 1.0, 0.2276], ["Si", 0.6667, 0.3333, 0.2276], ["Si", 0.8333, 0.6667, 0.2276], ["Si", 0.8333, 0.1667, 0.2276], ["C", 0.1667, 0.6667, 0.2419], ["C", 0.3333, 0.0, 0.2419], ["C", 0.1667, 0.1667, 0.2419], ["C", 0.3333, 0.5, 0.2419], ["C", 0.5, 0.8333, 0.2419], ["C", 0.5, 0.3333, 0.2419], ["C", 0.6667, 0.6667, 0.2419], ["C", 0.8333, 0.0, 0.2419], ["C", 0.6667, 0.1667, 0.2419], ["C", 0.8333, 0.5, 0.2419], ["C", 0.0, 0.8333, 0.2419], ["C", 0.0, 0.3333, 0.2419], ["H", 0.1667, 0.6667, 0.2661], ["H", 0.3333, 0.0, 0.2661], ["H", 0.1667, 0.1667, 0.2661], ["H", 0.3333, 0.5, 0.2661], ["H", 0.5, 0.8333, 0.2661], ["H", 0.5, 0.3333, 0.2661], ["H", 0.6667, 0.6667, 0.2661], ["H", 0.8333, 0.0, 0.2661], ["H", 0.6667, 0.1667, 0.2661], ["H", 0.8333, 0.5, 0.2661], ["H", 0.0, 0.8333, 0.2661], ["H", 0.0, 0.3333, 0.2661], ["O", 0.6587, 0.2434, 0.7192], ["Zr", 0.4059, 0.599, 0.7482], ["O", 0.3646, 0.503, 0.9103], ["O", 0.6711, 0.3305, 0.9628], ["O", 0.3653, 0.2111, 0.8138], ["N", 0.6755, 0.8374, 0.6613], ["Zr", 0.6677, 0.6513, 0.6835], ["O", 0.4472, 0.4118, 0.854], ["O", 0.427, 0.9187, 0.8912], ["N", 0.7283, 0.6587, 0.8402], ["Hf", 0.0807, 0.0818, 0.868], ["O", 0.8299, 0.6607, 0.6546], ["N", 0.4946, 0.4979, 0.6601], ["Zr", 0.6287, 0.4176, 0.7454], ["O", 0.1474, 0.2951, 0.7808], ["O", 0.6054, 0.8452, 0.8435], ["N", 0.4959, 0.4803, 0.7723], ["O", 0.0925, 0.7733, 0.7224], ["O", 0.8661, 0.5023, 0.9094], ["Zr", 0.2096, 0.8043, 0.8745], ["Zr", 0.1413, 0.9791, 0.6894], ["O", 0.5538, 0.6999, 0.7137], ["Zr", 0.3236, 0.3754, 0.8141], ["Zr", 0.3125, 0.9992, 0.811], ["Hf", 0.1763, 0.5197, 0.6875], ["N", 0.996, 0.5049, 0.6601], ["O", 0.9667, 0.0112, 0.7679], ["Zr", 0.1952, 0.4954, 0.9309], ["O", 0.6826, 0.605, 0.898], ["O", 0.1579, 0.8239, 0.9633], ["O", 0.3028, 0.7044, 0.7123], ["O", 0.7091, 0.3836, 0.8496], ["N", 0.3235, 0.1558, 0.6607], ["Zr", 0.9886, 0.1386, 0.9339], ["N", 0.8358, 0.1264, 0.7219], ["N", 0.5421, 0.0914, 0.8372], ["O", 0.668, 0.2921, 0.7744], ["O", 0.3345, 0.664, 0.9628], ["Hf", 0.0041, 0.686, 0.9357], ["O", 0.7986, 0.6465, 0.7685], ["O", 0.0171, 0.3514, 0.9048], ["N", 0.9108, 0.8416, 0.7056], ["O", 0.338, 0.1771, 0.9637], ["Zr", 0.471, 0.8202, 0.8078], ["Hf", 0.2936, 0.8459, 0.7435], ["O", 0.7602, 0.5407, 0.7103], ["Zr", 0.4949, 0.827, 0.6848], ["O", 0.692, 0.1649, 0.9027], ["Hf", 0.3595, 0.3122, 0.9317], ["Zr", 0.4891, 0.2477, 0.8614], ["O", 0.833, 0.1832, 0.8473], ["O", 0.9953, 0.0034, 0.9629], ["O", 0.2419, 0.0148, 0.8581], ["Zr", 0.8329, 0.2988, 0.687], ["Zr", 0.7339, 0.2603, 0.8155], ["O", 0.5065, 0.4961, 0.9623], ["Zr", 0.957, 0.6445, 0.6883], ["Hf", 0.7981, 0.3122, 0.9334], ["N", 0.1284, 0.2784, 0.843], ["Zr", 0.12, 0.6481, 0.8042], ["N", 0.1089, 0.1486, 0.7049], ["Hf", 0.4958, 0.1652, 0.686], ["Hf", 0.3191, 0.3275, 0.6858], ["O", 0.336, 0.6766, 0.656], ["Zr", 0.637, 0.018, 0.8709], ["Zr", 0.4498, 0.8375, 0.932], ["O", 0.0076, 0.9966, 0.654], ["O", 0.0042, 0.5075, 0.9606], ["O", 0.7696, 0.1105, 0.7891], ["N", 0.0067, 0.4263, 0.7165], ["O", 0.9701, 0.9869, 0.8301], ["O", 0.492, 0.9922, 0.6586], ["O", 0.4706, 0.3224, 0.7135], ["N", 0.1425, 0.8384, 0.7813], ["N", 0.8493, 0.181, 0.9591], ["Zr", 0.0651, 0.2673, 0.736], ["O", 0.2131, 0.6953, 0.9143], ["O", 0.4835, 0.2728, 0.9041], ["Zr", 0.5609, 0.6424, 0.8661], ["O", 0.9088, 0.0336, 0.8932], ["O", 0.5172, 0.9459, 0.7228], ["N", 0.8346, 0.68, 0.9594], ["O", 0.1349, 0.8188, 0.6584], ["Zr", 0.9654, 0.1329, 0.8052], ["Zr", 0.8449, 0.595, 0.8692], ["N", 0.8511, 0.1588, 0.6586], ["N", 0.2891, 0.805, 0.8298], ["O", 0.9626, 0.406, 0.8113], ["O", 0.1821, 0.3641, 0.6567], ["O", 0.3193, 0.0181, 0.7156], ["N", 0.0453, 0.5976, 0.8542], ["O", 0.6404, 0.8264, 0.9629], ["O", 0.1832, 0.1828, 0.9073], ["O", 0.5845, 0.7937, 0.905], ["O", 0.4487, 0.977, 0.7781], ["Hf", 0.8811, 0.0207, 0.6873], ["O", 0.592, 0.7855, 0.7754], ["Zr", 0.6555, 0.6595, 0.7972], ["Zr", 0.9655, 0.8361, 0.7526], ["Zr", 0.6599, 0.6731, 0.9387], ["N", 0.2692, 0.4359, 0.7186], ["N", 0.2878, 0.6697, 0.7753], ["O", 0.4932, 0.9859, 0.9625], ["O", 0.4374, 0.6021, 0.8223], ["Hf", 0.0101, 0.3739, 0.8579], ["Hf", 0.6706, 0.1036, 0.7486], ["N", 0.6643, 0.306, 0.6598], ["O", 0.0189, 0.7855, 0.894], ["N", 0.1755, 0.3328, 0.9589]]}, "definitions": "The barrier for holes is the channel's valence edge less the insulator's, and that for electrons is the insulator's conduction edge less the channel's. By our own rule, the glass's valence edge passes over one filled level for every 20 anions, which in oxides usually puts it 0.2 to 0.7 eV under the highest, and with nitrogen can put it further. Its conduction edge passes over up to as many empty levels that are spread over fewer than ten atoms.", "run_times": ["r²SCAN and HSE06 on the channel's crystal (8 atoms): 8 s on 16 vCPUs (Intel Xeon).", "melt, quench and vibrations of the glass with PET-MAD, 6 runs (101 atoms): 1,932 to 2,300 s each on 4 vCPUs (AMD EPYC).", "r²SCAN relaxation of the glass in the DFT code, 6 runs (101 atoms): 90 to 422 s each on 16 vCPUs (AMD EPYC, Intel Xeon).", "levels of the glass in the DFT code, once with HSE06 and twice with dielectric-dependent PBE0, 6 runs (101 atoms): 323 to 860 s each on 16 vCPUs (AMD EPYC, Intel Xeon).", "melt and quench of the insulator on the channel with PET-MAD, 10 runs (277 atoms): 632 to 1,728 s each on 16 vCPUs (AMD EPYC, Intel Xeon).", "r²SCAN relaxation of the stack in the DFT code, 10 runs (373 atoms): 204 to 708 s each on 16 vCPUs (AMD EPYC, Intel Xeon)."]}